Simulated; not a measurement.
{"formula": "Pd6Cu2Zn", "space_group": "Fmmm", "property": "relaxed structure and formation energy", "method": {"name": "r²SCAN", "program": "dft", "known_error": "On alloys and other crystals with few anions or none in our tests, it missed measured formation enthalpies by 0.05 eV per atom and volumes by 1.5% on average. Its competing phases and elements may have used any of our builds. Put on one zero, their energies agreed within 0.13 meV per atom in nine of ten, but about one magnetic run in fifty ended in another state."}, "notes": ["A learned potential took the relaxation's first steps, and DFT finished it. No distortion of lower symmetry was looked for, except any that an order of spins or orbitals brings, so the crystal may be unstable against one.", "The hull is built from a list of measured and predicted phases of these elements, in the same method. Most of those were relaxed by a learned potential and then loosely by DFT, which in a few left the potential's cell as it was.", "In our tests the cohesive energies of 22 transition metals missed by 0.4 eV per atom on average, and a compound carries its elements' errors in proportion.", "The states at the Fermi level are averaged over about 0.1 eV.", "A label such as Pd1 counts that element's sites, in the structure's order.", "The formation energy is relative to fcc Pd (ferromagnetic in r²SCAN, unlike the real metal; the moments lower that metal by about 10 meV per Pd atom), fcc Cu and hcp Zn.", "Our list of phases has no other structure of this formula, so none was compared."], "values": {"formation_energy_eV_per_atom": -0.219, "energy_above_hull_meV_per_atom": 6, "cohesive_energy_eV_per_atom": 3.98, "band_gap_eV": 0.0, "states_at_fermi_level_per_eV_per_atom": 0.58, "unenhanced_sommerfeld_coefficient_mJ_per_K2_per_mol_of_atoms": 1.37, "density_g_per_cm3": 10.99, "volume_Å3_per_atom": 13.95, "magnetic_order": "none", "dimensions_of_bonding": 3, "is_polar": false, "nearest_neighbours_Å": {"Pd–Cu": 2.58, "Pd–Zn": 2.6}, "neighbours": {"Pd1": "2 Zn at 2.60 Å, 2 Cu at 2.63 Å and 8 Pd (4 at 2.78, 2 at 2.80 and 2 at 2.81 Å) [cuboctahedron]", "Pd2": "3 Cu (1 at 2.58 and 2 at 2.61 Å), 1 Zn at 2.61 Å and 8 Pd (2 at 2.78, 4 at 2.79 and 2 at 2.80 Å) [cuboctahedron]", "Cu": "8 Pd (2 at 2.58, 4 at 2.61 and 2 at 2.63 Å), 2 Cu at 2.73 Å and 2 Zn at 2.81 Å [cuboctahedron]", "Zn": "8 Pd (4 at 2.60 and 4 at 2.61 Å) and 4 Cu at 2.81 Å [cuboctahedron]"}, "shortest_distances_of_other_pairs_Å": {"Zn–Zn": 3.94}, "lowest_mixture_of_other_formulas": [{"formula": "Pd8Zn", "space_group": "I4/mmm", "share_of_atoms": 0.429, "formation_energy_eV_per_atom": -0.166, "structure_is_from": "OQMD"}, {"formula": "Pd6Cu5Zn", "space_group": "Cmmm", "share_of_atoms": 0.381, "formation_energy_eV_per_atom": -0.237, "structure_is_from": "OQMD"}, {"formula": "Pd3Cu2Zn", "space_group": "P-3m1", "share_of_atoms": 0.191, "formation_energy_eV_per_atom": -0.336, "structure_is_by_analogy": true}], "energy_above_that_mixture_meV_per_atom": 6}, "structure": {"cell": {"a": 3.936, "b": 10.8, "c": 11.817}, "sites": [["Pd", "8h", 0, 0.343, 0], ["Pd", "16m", 0, 0.1585, 0.1663], ["Cu", "8i", 0, 0, 0.3302], ["Zn", "4a", 0, 0, 0]], "relaxed_in": "r²SCAN", "before_relaxation": {"source": "a calculated one from the Alexandria database", "space_group": "Fmmm", "cell": {"a": 3.988, "b": 10.904, "c": 11.992}, "sites": [["Pd", "8h", 0, 0.3426, 0], ["Pd", "16m", 0, 0.159, 0.1662], ["Cu", "8i", 0, 0, 0.3301], ["Zn", "4a", 0, 0, 0]]}}, "notes_on_the_results": {"notes": ["The relaxed crystal is itself among the listed phases, one from Alexandria.", "No lower state came from starting with parallel or opposed spins."]}, "run_times": {"relaxation_and_ground_state": ["The learned potential PET-MAD, first guess at the structure, which DFT may not use (9 atoms): 16 s on 4 vCPUs (AMD EPYC).", "r²SCAN single point, 10 runs (9 atoms): from 13 s (81 k-points, spin-polarised) to 36 s (324 k-points, spin-polarised, light settings) on 4 vCPUs (AMD EPYC), summing to 4.1 min.", "r²SCAN single point, 2 runs (spin-polarised, light settings): 9 s (9 atoms, 324 k-points) and 17 s (18 atoms, 160 k-points) on 16 vCPUs (AMD EPYC).", "r²SCAN relaxation, 2 runs (9 atoms, 6 steps): 12 s (375 k-points) and 17 s (900 k-points) on 16 vCPUs (AMD EPYC).", "r²SCAN single point with band energies (9 atoms, 375 k-points, bands at 259 k-points): 11 s on 16 vCPUs (AMD EPYC).", "Together these used 35 vCPU-minutes."]}}